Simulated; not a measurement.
{"formula": "Zn(N3)2", "space_group": "C2", "property": "Pockels effect", "method": {"name": "r²SCAN perturbation theory for χ⁽²⁾, the Raman tensors, the Born charges and the vibrations at Γ, in a clamped cell at 0 K and at low optical frequency", "program": "The DFT code, with our own scripts for combining those by Veithen, Gonze and Ghosez's formula", "known_error": "In our tests on ten bulk crystals with gaps over 1.5 eV in r²SCAN, a main entry was typically 16% from the measured one and 0.6 to 1.3 times it, but three or four times off against films of AlN and GaN, and other entries were rougher."}, "notes": ["r is in Voigt's notation, with x along a, y along b and z normal to both. Symmetry gives the entries that aren't listed, and all change sign in the inverted crystal.", "Each largest value is over all polarisations of the light and directions of the field. The field's sense, which isn't given, is the one that makes r positive, and its parts' signs follow that.", "A field E changes the refractive index n by −n³rE/2.", "The electrons' and the ions' parts are given for the six largest entries only.", "The remaining notes are on the crystal's structure and ground state.", "r²SCAN makes azides too stable beside N₂. So an azide can seem stable though the real one would release energy by giving off N₂.", "The gap in r²SCAN is typically 20 to 30% too narrow, by our tests."], "values": {"largest_r_pm_per_V": 2.1, "largest_n3r_pm_per_V": 10.4, "largest_n3r_over_the_permittivity_along_the_field_pm_per_V": 2.28, "of_the_largest_r": {"light_polarised": "at θ = 71° from z and φ = 79° from x", "field": "at θ = 65° from z and φ = 82° from x", "electrons_part_pm_per_V": 0.54, "ions_part_pm_per_V": 1.56, "clamped_permittivity_along_the_field": 4.6, "vibrations_that_give_most": [{"frequency_cm-1": 225, "part_pm_per_V": 0.75, "kinetic_energy": "92% on N"}, {"frequency_cm-1": 72, "part_pm_per_V": 0.49, "kinetic_energy": "87% on N and 13% on Zn"}]}, "of_the_largest_n3r": {"light_polarised": "at θ = 56° from z and φ = 78° from x", "field": "at θ = 53° from z and φ = 74° from x", "refractive_index": 1.727, "r_pm_per_V": 2.01, "electrons_part_pm_per_V": 0.33, "ions_part_pm_per_V": 1.68, "vibrations_that_give_most": [{"frequency_cm-1": 72, "part_pm_per_V": 1.06, "kinetic_energy": "87% on N and 13% on Zn"}, {"frequency_cm-1": 188, "part_pm_per_V": -0.69, "kinetic_energy": "95% on N"}]}, "of_the_largest_n3r_over_the_permittivity": {"light_polarised": "along b", "field": "along b", "refractive_index": 1.668, "r_pm_per_V": 2.08, "electrons_part_pm_per_V": 0.75, "ions_part_pm_per_V": 1.33, "clamped_permittivity_along_the_field": 4.22, "vibrations_that_give_most": [{"frequency_cm-1": 225, "part_pm_per_V": 0.91, "kinetic_energy": "92% on N"}, {"frequency_cm-1": 2208, "part_pm_per_V": 0.31, "kinetic_energy": "100% on N"}]}, "r_pm_per_V": {"r22": -2.08, "r43": -1.14, "r52": -0.94, "r12": 0.85, "r63": -0.65, "r41": -0.58, "r61": 0.3, "r32": -0.06}, "electrons_parts_pm_per_V": {"r22": -0.75, "r43": -0.04, "r52": 0.03, "r12": 0.87, "r63": 0.02, "r41": 0.03}, "ions_parts_pm_per_V": {"r22": -1.33, "r43": -1.1, "r52": -0.97, "r12": -0.03, "r63": -0.67, "r41": -0.6}, "refractive_indices_for_light_polarised": {"at θ = 88° from z and φ = 0° from x": 1.514, "along b": 1.668, "at θ = 2° from z and φ = 180° from x": 1.923}}, "structure": {"cell": {"a": 10.97, "b": 5.635, "c": 7.185, "beta": 117.37}, "sites": [["Zn", "4c", 0.1412, 0, 0.931], ["N", "2a", 0, 0.4399, 0], ["N", "2a", 0, 0.641, 0], ["N", "2a", 0, 0.8579, 0], ["N", "2b", 0, 0.1806, 0.5], ["N", "4c", 0.0848, 0.1899, 0.6738], ["N", "4c", 0.1555, 0.6727, 0.4965], ["N", "4c", 0.1875, 0.6871, 0.6706], ["N", "4c", 0.2191, 0.7072, 0.856]], "relaxed_in": "r²SCAN", "starting_structure": "a calculated one from the Materials Cloud three-dimensional crystals database, as copied in the data set Massive Atomic Diversity"}, "ground_state": {"method": "r²SCAN", "program": "dft", "energy_above_hull_meV_per_atom": 415, "magnetic_order": "none"}, "notes_on_the_results": {"notes": ["The electrons' response keeps r²SCAN's own gap, which is about 4.0 eV on its k-mesh, though a mesh can miss the band edges. The cell is clamped, as above its acoustic resonances, so the part that a piezoelectric strain adds is left out.", "An assumed error of 0.06 eV/Å² in the force constants could change the largest r by about 0.24 pm/V.", "An assumed error of 0.06 eV/Å² in the force constants could change the r in the largest n³r by about 0.42 pm/V."]}, "run_times": {"this_property": ["r²SCAN DFPT Raman tensors and χ⁽²⁾ with their ground state (14 atoms, 3×3×3 k-mesh, 48-point k-mesh for the density and further k-points of its own for the field's response): 52 s on 16 vCPUs (AMD EPYC).", "r²SCAN DFPT Γ-point phonons, permittivity and Born charges with their ground state (14 atoms, 48 k-points, further k-points of its own for the field's response): 36 s on 16 vCPUs (AMD EPYC).", "Together these used 23 vCPU-minutes."]}}